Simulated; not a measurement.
{"formula": "Sr2ScSbO6", "space_group": "P2_1/c", "property": "Bader charges", "method": {"name": "r²SCAN, with Bader's analysis of the density", "program": "our DFT code", "known_error": "In our tests on over 100 crystals, our DFT code's and VASP's mean charges of an element differed by 0.01 e in the median, and by about 0.3 e at most, in perchlorates, where our DFT code's match a calculation with all the electrons."}, "notes": ["A Bader charge is not an oxidation state: in a salt it's usually smaller, and in an alloy it also counts how the atoms share the space.", "Our own script averages the atoms' charges, and gives any maximum of the density on a bond between two like atoms of a non-metal or metalloid to those atoms.", "The values leave out spin–orbit coupling.", "The remaining notes are on the crystal's structure and ground state.", "The gap in r²SCAN is typically 20 to 30% too narrow, by our tests."], "values": {"mean_charges_e": {"Sr": 1.63, "Sc": 2.11, "Sb": 3.07, "O": -1.41}, "mean_basin_volumes_Å3": {"Sr": 16.1, "Sc": 8.1, "Sb": 8.6, "O": 13.6}}, "structure": {"cell": {"a": 5.7, "b": 5.689, "c": 9.848, "beta": 125.3}, "sites": [["Sr", "4e", 0.254, 0.0166, 0.7503], ["Sc", "2a", 0, 0, 0], ["Sb", "2d", 0.5, 0, 0.5], ["O", "4e", 0.2001, 0.0074, 0.2568], ["O", "4e", 0.2642, 0.7213, 0.0296], ["O", "4e", 0.3098, 0.2333, 0.0297]], "relaxed_in": "r²SCAN", "starting_structure": "a calculated one from the Materials Project"}, "ground_state": {"method": "r²SCAN", "program": "our DFT code", "energy_above_hull_meV_per_atom": 0, "magnetic_order": "none"}, "run_times": {"this_property": ["Our DFT code, r²SCAN single point with Bader charges (20 atoms, 150 k-points): 8 s on 16 vCPUs (AMD EPYC)."]}}